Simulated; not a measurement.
{"formula": "Ge4Te3S", "space_group": "P2/c", "property": "Seebeck coefficient against doping and temperature", "of": {"carriers": "electrons"}, "method": {"name": "Boltzmann equation at a constant relaxation time, on r²SCAN's bands with spin–orbit coupling and without rVV10", "program": "The DFT code and BoltzTraP2 26.3.1", "known_error": "In our tests on 18 doped crystals with gaps under 1 eV in r²SCAN, it missed 76 measured coefficients by 24 μV/K in the median, and nine in ten by under 100."}, "notes": ["BoltzTraP2 interpolated the bands from 787 k-points that symmetry leaves distinct, and misses further points near the edges by about 12 meV.", "The undoped values hang on the gap, and the coefficient above all on the assumption that electrons and holes have the same relaxation time. At 300 K they hold only for a perfect crystal, since a real one's defects can outnumber so few carriers.", "Each mass is that of one parabolic band with as many electrons and the same conductivity or Seebeck coefficient. Those are of the electrons alone, and count the undoped crystal's own among them.", "The values without an axis are for grains of all orientations side by side. In so low a symmetry the axes are the conductivity's principal ones, which are found anew at each doping and temperature.", "While one sign of carrier conducts, the coefficient depends on how the relaxation time changes with energy, and not on its length. The second set of values has scattering in proportion to the density of states, which in doped crystals missed measurements by more, nearly always falling short, and sometimes had the wrong sign.", "Doping only moves the Fermi level in the static crystal's bands, which is crude at 10²¹ per cm³. Phonon drag and polarons are left out, and whether the crystal can be so doped or so heated isn't calculated."], "caution": "Some of these results are doubtful; see the notes after them.", "structure": {"cell": {"a": 7.114, "b": 8.612, "c": 7.163, "beta": 110.44}, "sites": [["Ge", "4g", 0.2469, 0.1478, 0.4915], ["Ge", "4g", 0.2774, 0.3375, 0.0244], ["Te", "2e", 0, 0.3674, 0.25], ["Te", "2e", 0, 0.8782, 0.25], ["Te", "2f", 0.5, 0.622, 0.25], ["S", "2f", 0.5, 0.1541, 0.25]], "relaxed_in": "r²SCAN+rVV10", "starting_structure": "a calculated one from the Alexandria database"}, "values": {"net_doping_per_cm3": [1e+18, 1e+19, 1e+20, 1e+21], "seebeck_coefficient_microvolt_per_K": {"300 K": [-472, -289, -143, -64], "600 K": [-194, -418, -248, -116], "900 K": [60, -142, -309, -157]}, "seebeck_coefficient_with_scattering_by_density_of_states_microvolt_per_K": {"300 K": [-330, -152, -55, -8], "600 K": [192, -241, -123, -29], "900 K": [188, 126, -153, -62]}, "seebeck_coefficient_by_axis_microvolt_per_K": {"best conducting": {"300 K": [-464, -283, -136, -58], "600 K": [-297, -411, -236, -107], "900 K": [-2, -201, -299, -147]}, "second": {"300 K": [-491, -302, -154, -67], "600 K": [17, -414, -260, -120], "900 K": [161, -11, -309, -162]}, "third": {"300 K": [-522, -335, -190, -87], "600 K": [-158, -484, -313, -146], "900 K": [76, -148, -360, -187]}}, "conductivity_over_relaxation_time_1e18_per_ohm_m_s": {"300 K": [0.15, 1.4, 13, 81], "600 K": [0.23, 1.1, 10, 74], "900 K": [1.8, 1.9, 8.3, 67]}, "conductivity_over_relaxation_time_by_axis_1e18_per_ohm_m_s": {"best conducting": {"300 K": [0.35, 3.3, 28, 150], "600 K": [0.43, 2.3, 21, 140], "900 K": [3.0, 3.4, 17, 130]}, "second": {"300 K": [0.081, 0.78, 6.9, 54], "600 K": [0.2, 0.66, 6.1, 49], "900 K": [1.7, 1.5, 5.3, 44]}, "third": {"300 K": [0.024, 0.25, 2.6, 36], "600 K": [0.068, 0.3, 3.1, 34], "900 K": [0.71, 0.71, 3.2, 32]}}, "undoped_seebeck_coefficient_microvolt_per_K": {"300 K": 173, "600 K": 108, "900 K": 83}, "undoped_seebeck_coefficient_with_scattering_by_density_of_states_microvolt_per_K": {"300 K": 535, "600 K": 290, "900 K": 191}, "undoped_seebeck_coefficient_by_axis_microvolt_per_K": {"best conducting": {"300 K": 20, "600 K": 24, "900 K": 23}, "second": {"300 K": 346, "600 K": 218, "900 K": 176}, "third": {"300 K": 331, "600 K": 176, "900 K": 101}}, "undoped_conductivity_over_relaxation_time_1e18_per_ohm_m_s": {"300 K": 0.0015, "600 K": 0.23, "900 K": 1.9}, "undoped_conductivity_over_relaxation_time_by_axis_1e18_per_ohm_m_s": {"best conducting": {"300 K": 0.0023, "600 K": 0.38, "900 K": 3.1}, "second": {"300 K": 0.0018, "600 K": 0.24, "900 K": 1.8}, "third": {"300 K": 0.00031, "600 K": 0.072, "900 K": 0.72}}, "undoped_carriers_of_each_sign_per_cm3": {"300 K": 3400000000000000.0, "600 K": 7.5e+17, "900 K": 8e+18}, "fermi_level_above_the_conduction_band_bottom_eV": {"300 K": [-0.06, 0.0, 0.09, 0.24], "600 K": [-0.2, -0.09, 0.04, 0.21], "900 K": [-0.24, -0.2, -0.04, 0.18]}, "conductivity_mass_in_electron_masses": {"300 K": [0.19, 0.19, 0.22, 0.35], "600 K": [0.26, 0.26, 0.28, 0.38], "900 K": [0.33, 0.33, 0.34, 0.42]}, "seebeck_mass_in_electron_masses": {"300 K": [0.85, 0.94, 1.2, 2.2], "600 K": [1.4, 1.4, 1.6, 2.1], "900 K": [1.8, 1.8, 1.9, 2.2]}, "highest_power_factor_over_relaxation_time_1e10_W_per_m_K2_s": {"300 K": 33, "600 K": 99, "900 K": 160}, "doping_at_that_power_factor_per_cm3": {"300 K": 1e+21, "600 K": 1e+21, "900 K": 1e+21}, "seebeck_coefficient_at_that_power_factor_microvolt_per_K": {"300 K": -64, "600 K": -116, "900 K": -157}, "with_a_coefficient_of_at_least_100_microvolt_per_K": {"highest_power_factor_over_relaxation_time_1e10_W_per_m_K2_s": {"300 K": 28}, "doping_at_that_power_factor_per_cm3": {"300 K": 2e+20}, "seebeck_coefficient_at_that_power_factor_microvolt_per_K": {"300 K": -101}}, "gap_of_these_bands_eV": 0.38}, "ground_state": {"method": "r²SCAN+rVV10", "program": "dft", "energy_above_hull_meV_per_atom": 79, "magnetic_order": "none"}, "notes_on_the_results": {"notes": ["The undoped crystal's own electrons and holes change the coefficient by 10 μV/K or more up to 10¹⁹ per cm³ at 600 K and up to 10²⁰ at 900 K, and the second set's often at heavier doping and lower temperature too. Those values, of which some even have their sign reversed, hang on the gap, and on giving electrons and holes the same relaxation time. r²SCAN usually makes a gap too narrow. HSE06 gives these bands a gap of 0.65 eV.", "The bands have a gap of 0.38 eV, against a gap of 0.40 eV without spin–orbit coupling.", "Within 0.3 eV of their bottom, the conduction bands have minima at Γ (one valley), at a point near k = (0.35, 0, −0.52) (2 valleys, 0.04 eV higher), at Γ (one valley, 0.07 eV higher), at a point near k = (0.32, 0, 0.35) (2 valleys, 0.14 eV higher) and further off at other points. Here k is in the reciprocal axes of the conventional cell. Valleys with a barrier of under 15 meV between them count as one.", "The highest power factor is sought among the dopings of 10¹⁷ to 10²¹ per cm³ that give the coefficient the carriers' own sign, and leave the Fermi level within 0.5 eV of the gap. At 300, 600 and 900 K it is still rising at one of those limits. At 300 K its coefficient is under 100 μV/K in size, so the carriers' own conduction of heat would leave a poor thermoelectric.", "The remaining notes are on the crystal's structure and ground state.", "In r²SCAN+rVV10, a gap as narrow as this crystal's is often half the real one, or less."]}, "run_times": {"this_property": ["r²SCAN single point (16 atoms, 24 k-points): 7 s on 4 vCPUs (AMD EPYC).", "r²SCAN single point (16 atoms, 120 k-points): 11 s on 16 vCPUs (AMD EPYC).", "r²SCAN single point with band energies, 5 runs (16 atoms, 60 k-points): from 12 s (bands at 30 k-points) to 26 s (bands at 120 k-points) on 16 vCPUs (AMD EPYC), summing to 95 s.", "r²SCAN+SOC single point with band energies, 7 runs (16 atoms, 48 k-points): from 47 s (bands at 40 k-points) to 5.8 min (bands at 136 k-points) on 16 vCPUs, summing to 19 min.", "BoltzTraP2, band interpolation and Boltzmann transport (16 atoms, 14 bands, 787 irreducible k-points): 30 s on 4 vCPUs (AMD EPYC).", "BoltzTraP2, band interpolation and search for valleys (16 atoms, 14 bands, 787 irreducible k-points): 23 s on 4 vCPUs (AMD EPYC).", "Together these used 5.7 vCPU-hours."]}}